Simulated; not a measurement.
{"formula": "La2Pt3SnSi4", "space_group": "P-4m2", "property": "Mössbauer parameters", "of": {"nucleus": "119Sn"}, "method": {"name": "r²SCAN", "program": "dft", "known_error": "In our tests its isomer shifts missed 27 measured ones by 0.12 mm/s on average, and its splittings were typically a quarter off, and too large for tin(II)."}, "notes": ["The parameters are for atoms at rest. Velocities are for the γ ray of 23.87 keV. The splitting has the sign of eQVzz, for the excited level's tabulated quadrupole moment Q of −132 mb (Stone, IAEA, INDC(NDS)-0833, 2021).", "The isomer shift is against CaSnO₃ or SnO₂, from the density at the nucleus by a straight line that is fitted to the measured shifts of 27 sites. How well it ranks similar crystals hasn't been tested.", "Spin–orbit coupling is left out, which can move the gradients at and beside Pt and Sn. In our tests it moved some heavy elements' by next to nothing, and Bi's in Bi₂Se₃ by over half.", "The remaining notes are on the crystal's structure and ground state.", "r²SCAN puts grey tin, the reference for Sn, about 0.1 eV per atom too far below white tin, the metal (against the real difference in Mehl et al., arXiv:2010.07168). So a metal's formation energy can be about 0.1 eV too high for each Sn atom, as our fit to measured intermetallics also finds, with a wide scatter. That changes its energy above the hull only where elemental Sn is a competing phase."], "values": {"sites": {"Sn": {"isomer_shift_mm_per_s": 1.82, "quadrupole_splitting_mm_per_s": 1.42, "Vzz_1e21_V_per_m2": -17.2, "asymmetry": 0, "Vzz_axis": "along c"}}}, "structure": {"cell": {"a": 4.331, "c": 10.204}, "sites": [["La", "2g", 0, 0.5, 0.262], ["Pt", "1a", 0, 0, 0], ["Pt", "2g", 0, 0.5, 0.614], ["Sn", "1b", 0.5, 0.5, 0], ["Si", "1c", 0.5, 0.5, 0.5], ["Si", "1d", 0, 0, 0.5], ["Si", "2g", 0, 0.5, 0.8496]], "relaxed_in": "r²SCAN", "starting_structure": "a calculated one from the Alexandria database"}, "ground_state": {"method": "r²SCAN", "program": "dft", "energy_above_hull_meV_per_atom": 52, "magnetic_order": "none"}, "notes_on_the_results": {"notes": ["By Löwdin's projections, Sn's valence shell holds 1.25 s and 2.63 p electrons, of which the p orbital along the axis of Vzz holds 0.94 electrons, and the two across it 0.85 each on average. These counts move charge from anions to cations, so they compare only between sites with like neighbours, and to about 0.03 electron. In our tests an imbalance of under 0.2 electron followed the gradient poorly. In a few test crystals an s electron was worth about +3.6 mm/s of shift, and a p electron −0.4."]}, "run_times": {"this_property": ["r²SCAN single point with electric field gradients (10 atoms, 2,048 k-points): 18 s on 16 vCPUs (AMD EPYC).", "r²SCAN single point with electric field gradients (10 atoms, 968 k-points): 36 s on 4 vCPUs (AMD EPYC).", "r²SCAN single point (10 atoms, 486 k-points): 40 s on 4 vCPUs (AMD EPYC).", "Together these used 9.9 vCPU-minutes."]}}